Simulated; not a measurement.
{"formula": "MgS", "space_group": "F-43m", "property": "the band gap in LAK, TASK, mTASK or HLE17, semilocal stand-ins for a hybrid", "method": {"name": "a meta-GGA made for gaps, starting from the crystal as relaxed in r²SCAN", "program": "VASP 6.6.1", "settings": {"functional": "HLE17"}, "run_in": "HLE17", "in_general": "Each meta-GGA is self-consistent on the ground state's structure and magnetic order, without spin–orbit coupling. Against measured gaps, our mean signed errors for s–p semiconductors and for insulators over 4.5 eV were: TASK +0.1 and −0.5 eV, mTASK +0.4 and +0.5, LAK −0.2 and −2.4, HLE17 −0.3 and −1.7, and r²SCAN −0.6 and −2.5. All were low for oxides with empty d shells, and TASK averaged −0.7 in oxides and fluorides. VASP gives the levels, and our own scripts find the band edges. Any check in GPAW calls Libxc through a wrapper of our own for LAK and HLE17, and makes some of its PAW files afresh.", "caveats": ["HLE17's authors scaled its exchange and correlation empirically, partly to match semiconductors' measured band gaps, and this crystal may have been among those used."]}, "structure": {"cell": {"a": 5.663}, "sites": [["Mg", "4a", 0, 0, 0], ["S", "4c", 0.25, 0.25, 0.25]], "relaxed_in": "r²SCAN", "starting_structure": "a calculated one from the Open Quantum Materials Database"}, "values": {"band_gap_in_HLE17_in_eV": 4.7, "excess_of_the_least_direct_gap_over_the_band_gap_in_HLE17_in_eV": 0}, "notes_on_the_results": {"notes": ["Band gap in HLE17, by VASP, on the structure that r²SCAN gave: 4.70 eV, direct, at Γ.", "Band gap in r²SCAN itself, by our DFT code in the ground state: 4.14 eV, direct, at Γ."]}, "run_times": {"this_calculation": ["VASP, HLE17 ground state and band-edge search (2 atoms, 6×6×6 k-mesh): 37 s on 16 vCPUs (AMD EPYC)."]}}